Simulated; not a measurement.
{"formula": "SrTa2O6", "space_group": "Pnma", "property": "electric field gradients and quadrupole couplings", "method": {"name": "r²SCAN", "program": "dft", "known_error": "In our tests on 74 crystals, 83 quadrupole couplings of various elements lay typically 10% from the measured ones, and within 25% four times in five, though small ones can be far off."}, "notes": ["The gradients are for atoms at rest. Vzz is the tensor's principal value of largest size. A coupling is the size of eQVzz/h, for the isotope's tabulated quadrupole moment Q (Stone, IAEA, INDC(NDS)-0833, 2021). A site's number counts its element's sites in the structure's order.", "Spin–orbit coupling is left out, which can move the gradients at and beside Ta. In our tests it moved some heavy elements' by next to nothing, and Bi's in Bi₂Se₃ by over half.", "The remaining notes are on the crystal's structure and ground state.", "In a wide-gap oxide of Ti, V, Nb, Ta, Mo or W, the gap in r²SCAN is typically 0 to 15% below the measured edge of absorption, by our tests."], "structure": {"cell": {"a": 11.044, "b": 7.639, "c": 5.625}, "sites": [["Sr", "4c", 0.0395, 0.25, 0.0378], ["Ta", "8d", 0.1425, 0.5043, 0.5355], ["O", "4c", 0.1459, 0.25, 0.4699], ["O", "4c", 0.3702, 0.25, 0.1384], ["O", "8d", 0.0242, 0.5336, 0.2819], ["O", "8d", 0.2135, 0.0488, 0.859]], "relaxed_in": "r²SCAN", "starting_structure": "a measured one from the Crystallography Open Database"}, "values": {"sites": {"Sr": {"Vzz_1e21_V_per_m2": 7.18, "asymmetry": 0.1, "isotope": "87Sr", "quadrupole_coupling_size_MHz": 53.0, "highest_NQR_line_MHz": 8.82}, "Ta": {"Vzz_1e21_V_per_m2": -10.8, "asymmetry": 0.53, "isotope": "181Ta", "quadrupole_coupling_size_MHz": 828, "highest_NQR_line_MHz": 172}, "O1": {"Vzz_1e21_V_per_m2": -1.83, "asymmetry": 0.66, "Vzz_axis": "at 89° to its shortest bond (to Ta)", "isotope": "17O", "quadrupole_coupling_size_MHz": 1.13, "highest_NQR_line_MHz": 0.316}, "O2": {"Vzz_1e21_V_per_m2": 1.93, "asymmetry": 0.37, "Vzz_axis": "along b", "isotope": "17O", "quadrupole_coupling_size_MHz": 1.19, "highest_NQR_line_MHz": 0.349}, "O3": {"Vzz_1e21_V_per_m2": -1.4, "asymmetry": 0.66, "Vzz_axis": "at 86° to its shortest bond (to Ta)", "isotope": "17O", "quadrupole_coupling_size_MHz": 0.865, "highest_NQR_line_MHz": 0.242}, "O4": {"Vzz_1e21_V_per_m2": -2.39, "asymmetry": 0.6, "Vzz_axis": "at 79° to its shortest bond (to Ta)", "isotope": "17O", "quadrupole_coupling_size_MHz": 1.48, "highest_NQR_line_MHz": 0.419}}}, "ground_state": {"method": "r²SCAN", "program": "dft", "energy_above_hull_meV_per_atom": 0, "magnetic_order": "none"}, "notes_on_the_results": {"notes": ["By Löwdin's projections, O1's p orbital along the axis of Vzz holds 1.69 electrons, and the two across it 1.64 each on average; O2's p orbital along the axis of Vzz holds 1.61 electrons, and the two across it 1.68 each on average; O4's p orbital along the axis of Vzz holds 1.68 electrons, and the two across it 1.63 each on average. These counts move charge from anions to cations, so they compare only between sites with like neighbours, and to about 0.03 electron. So small an imbalance says little about the gradient."]}, "run_times": {"this_property": ["r²SCAN single point with electric field gradients (36 atoms, 90 k-points): 18 s on 16 vCPUs (AMD EPYC).", "r²SCAN single point (36 atoms, 90 k-points): 37 s on 16 vCPUs (Intel Xeon).", "Together these used 15 vCPU-minutes."]}}